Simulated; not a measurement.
{"formula": "YBi2IrO8", "space_group": "Cmmm", "property": "plasma frequency and Fermi velocity", "method": {"name": "r²SCAN", "program": "The DFT code and BoltzTraP2 26.3.1", "known_error": "In our tests on 28 metals, its plasma frequencies missed the measured ones by 13% in the median and were mostly too high, most of all in the magnets Fe and FeSn, at 1.7 and 2.6 times the measured."}, "notes": ["BoltzTraP2 interpolated the bands from 501 irreducible k-points. The sums over the Fermi surface are at 300 K, without spin–orbit coupling. The plasma frequency is Drude's, unscreened. All electrons are taken to have one mean free path λ, which isn't calculated. Correlations that make electrons heavier are left out.", "These are the figures of the magnetic order that is given, and can change much with that order.", "The remaining notes are on the crystal's structure and ground state.", "Without a U, r²SCAN can turn an insulating oxide or halide with moments into a metal.", "The magnetic orders were compared without spin–orbit coupling, which is strong on Ir, and can change which is lowest.", "r²SCAN can give a metal moments that are too large, or that the real one lacks, and can choose the wrong order."], "structure": {"cell": {"a": 7.023, "b": 7.095, "c": 6.79}, "sites": [["Y", "2a", 0, 0, 0], ["Bi", "4l", 0, 0.5, 0.2549], ["Ir", "2d", 0, 0, 0.5], ["O", "4i", 0, 0.3151, 0], ["O", "4j", 0, 0.2676, 0.5], ["O", "8o", 0.1832, 0, 0.2772]], "relaxed_in": "r²SCAN", "starting_structure": "a calculated one from the Alexandria database"}, "values": {"plasma_frequency_eV": 1.43, "rms_fermi_velocity_1e5_m_per_s": 2.32, "resistivity_times_mean_free_path_1e-16_ohm_m2": 59.7, "lowest_plasma_frequency_eV": 1.14, "highest_plasma_frequency_eV": 1.7, "resistivity_times_mean_free_path_along_best_axis_1e-16_ohm_m2": 41.8, "resistivity_times_mean_free_path_along_worst_axis_1e-16_ohm_m2": 82.6}, "ground_state": {"method": "r²SCAN", "program": "dft", "energy_above_hull_meV_per_atom": 100, "magnetic_order": "antiferromagnetic"}, "notes_on_the_results": {"notes": ["The plasma frequency is 1.70 eV along b, 1.41 along a and 1.14 along c, with a root mean square of 1.43. On their own k-mesh, these sums have 0.21 states per eV and atom at the Fermi level.", "The resistivity times λ is 41.8 × 10⁻¹⁶ Ω m² along b, 70.6 along c and 82.6 along a, with a harmonic mean of 59.7.", "The remaining notes are on the crystal's structure and ground state.", "The crystal's relaxation began in space group P2/m with 12 atoms in the primitive cell, and ended within 0.03 Å of the higher symmetry of space group Cmmm.", "Spin–orbit coupling takes the ground state's density of states at the Fermi level from 0.21 to 0.26 per eV per atom."]}, "run_times": {"this_property": ["r²SCAN single point with band energies, 5 runs (24 atoms, 245 k-points, spin-polarised): from 62 s (bands at 75 k-points) to 2.5 min (bands at 320 k-points) on 16 vCPUs (AMD EPYC), summing to 9.2 min.", "BoltzTraP2, band interpolation and Boltzmann transport, 3 runs (24 atoms, 12 bands): from 3 s (75 irreducible k-points) to 5 s (501 irreducible k-points) on 4 vCPUs (Intel Xeon), summing to 11 s.", "Together these used 2.5 vCPU-hours."]}}